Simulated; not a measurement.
{"formula": "CsVO2(NO3)2", "space_group": "P2_12_12_1", "property": "band gap", "method": {"name": "HSE06, without phonons or spin–orbit coupling, but for the values that name the coupling", "program": "dft", "known_error": "In our tests on 25 oxides of early transition metals to which it gave 2 to 4 eV, HSE06 missed the measured gap, mostly an edge of absorption, by 0.4 eV on average, and was usually too wide."}, "structure": {"cell": {"a": 6.487, "b": 7.883, "c": 15.375}, "sites": [["Cs", "4a", 0.2475, 0.1425, 0.156], ["V", "4a", 0.1685, 0.6858, 0.9755], ["N", "4a", 0.1306, 0.0091, 0.8891], ["N", "4a", 0.1319, 0.6176, 0.1567], ["O", "4a", 0.1023, 0.7711, 0.1547], ["O", "4a", 0.1072, 0.0551, 0.9647], ["O", "4a", 0.1019, 0.2112, 0.5146], ["O", "4a", 0.1218, 0.1024, 0.8255], ["O", "4a", 0.1269, 0.5296, 0.2222], ["O", "4a", 0.1671, 0.8477, 0.8737], ["O", "4a", 0.1706, 0.539, 0.0828], ["O", "4a", 0.2142, 0.5289, 0.9153]], "relaxed_in": "r²SCAN", "starting_structure": "a calculated one from the Materials Project"}, "values": {"band_gap_eV": 3.16, "gap_type": "direct", "valence_top_at": "Γ", "conduction_bottom_at": "Γ", "least_direct_gap_eV": 3.16, "band_gap_with_spin_orbit_eV": 3.16}, "ground_state": {"method": "r²SCAN", "program": "dft", "energy_above_hull_meV_per_atom": 0, "band_gap_eV": 1.8, "magnetic_order": "none"}, "notes_on_the_results": {"notes": ["Spin–orbit coupling doesn't change the gap in r²SCAN on this structure, and so is taken not to change HSE06's."]}, "run_times": {"this_property": ["HSE06 single point with band energies (48 atoms, 18 k-points, bands at 6 k-points): 90 s on 32 vCPUs (Intel Xeon).", "r²SCAN+SOC single point with band energies (48 atoms, 12 k-points, with a search for the band edges over many further k-points): 2.6 min on 16 vCPUs (AMD EPYC).", "Together these used 90 vCPU-minutes.", "Of these, the runs added for a study of the band edges with spin–orbit coupling (methods run: r²SCAN+SOC) used 42 vCPU-minutes.", "A calculation may also rest on runs that weren't added for it."]}}